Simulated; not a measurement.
{"material": "V₃Sn on O-terminated diamond(001)", "family": "contacts to diamond", "design": {"semiconductor": "diamond", "face": "(001)", "contact": "V3Sn", "termination": "O"}, "name": "V₃Sn on O-terminated diamond(001)", "semiconductor": "diamond", "semiconductor_face": "(001)", "contact": "V3Sn", "contact_structure": "relaxed from COD 1540204", "contact_space_group": "Pm-3n", "spin": "none, so any magnetic order is left out", "terminating_element": "O", "segregated_element": null, "method": "Periodic cells of alternating semiconductor and contact, each with two interfaces and its own orientation of the contact, which takes the strain. The learned potential PET-MAD chose each cell's endings and arrangement. Our DFT code then relaxed all but the semiconductor's middle in r²SCAN (PAW, 480 eV). A barrier joins r²SCAN's Fermi level to the bulk's HSE06 band edges through the electrostatic potential in that middle, with spin–orbit coupling in the valence edge. It and the interface energy are means of the cell's two interfaces. The interface energy is against the bulk semiconductor and the strained contact, whose strain energy is the learned potential's, at the chemical potentials given, which are in the middle of any range that is left free, and against the pure element for any added atoms. That with no reservoir has each cell at the potentials that favour it least, of those that the two crystals allow. A relaxation has settled once its forces are under 0.12 eV/Å and the next step promises under 0.03 eV, or once they are under 0.35 eV/Å and two steps have gained under 0.03 eV.", "check_against_measurements": {"summary": "This method failed its comparison with measurements on such contacts. Against published hole barriers of 38 contacts on bare or terminated diamond, it was 0.62 eV off (root mean square), and 0.31 eV too high on average. The difference between two contacts or terminations was 0.66 eV off, which ties with the 0.67 eV of predicting none. Compounds and interface energies are unchecked. That comparison came before terminated faces were made to keep their order, and a rerun of most of those cases was no better. The calculated gap is 5.30 eV, against a measured 5.47 (as quoted by Baumann and Nemanich, Journal of Applied Physics 83, 2072, 1998). So these values are this method's, and aren't known to be a real contact's.", "properties": {}}, "notes": ["with one cell, the barrier is that of the arrangement found, and another search could give a different one", "the interface energy includes the added atoms' binding, against their own gas or crystal, so it can be negative", "every interface is clean and at 0 K; the search lets the outer 3 to 4 Å of each crystal mix, which for a reactive metal can take up most or all of the contact, as that may be only 11 Å thick", "the search is short and can miss the lowest arrangement, and the barriers have no image lowering or band bending", "the k-mesh is shifted to leave out the zone's centre, so states at a band's very edge aren't sampled; a negative barrier means that the Fermi level lies in the band, and its size is rough", "VASP supplied the band edges' small steps from the k-mesh to the true extrema, and the spin–orbit shift", "each face has one terminating atom for each of its outer atoms, and the search favoured arrangements that keep that layer on it under the contact"], "electron_barrier_eV": 2.63, "hole_barrier_eV": 2.67, "hse06_band_gap_eV": 5.3, "interface_energy_J_per_m2": -3.39, "interface_energy_with_no_reservoir_J_per_m2": -3.36, "values_are": "means over the cells", "cells_without_a_result": 0, "barrier_standard_error_eV": 0.52, "barrier_standard_error_is": "from the 0.52 eV by which such a contact's cells usually scatter", "chemical_potentials_against_the_elements_eV": {"C": 0.0, "V": -0.09, "Sn": -0.27}, "cells": [{"contact_face": "(100)", "contact_strains_percent": [2.0, 2.0], "area_angstrom2": 25.4, "formula": "C88O8Sn5V16", "electron_barrier_eV": 2.63, "hole_barrier_eV": 2.67, "interface_energy_J_per_m2": -3.39, "rough_electron_barriers_at_the_semiconductors_upper_and_lower_faces_from_the_field_in_its_middle_eV": [2.23, 3.03], "k_mesh": [6, 6, 1], "largest_force_eV_per_angstrom": 0.304, "relaxation_settled": true, "thickest_mixed_layer_angstrom": 0.0, "contact_atoms": 21, "contact_atoms_over_3.6_angstrom_from_the_semiconductors": 16, "structure_from_the_learned_potential": {"lattice_angstrom": [[5.035, 0.0, 0.0], [0.0, 5.035, 0.0], [0.005, -0.824, 35.033]], "species": ["V", "Sn", "V", "V", "V", "O", "O", "O", "O", "C", "C", "C", "C", "C", "C", "C", "C", "C", "C", "C", "C", "C", "C", "C", "C", "C", "C", "C", "C", "C", "C", "C", "C", "C", "C", "C", "C", "C", "C", "C", "C", "C", "C", "C", "C", "C", "C", "C", "C", "C", "C", "C", "C", "C", "C", "C", "C", "C", "C", "C", "C", "C", "C", "C", "C", "C", "C", "C", "C", "C", "C", "C", "C", "C", "C", "C", "C", "C", "C", "C", "C", "C", "C", "C", "C", "C", "C", "C", "C", "C", "C", "C", "C", "C", "C", "C", "C", "O", "O", "O", "O", "V", "V", "V", "Sn", "V", "V", "V", "Sn", "V", "Sn", "V", "V", "V", "V", "V", "Sn"], "cartesian_positions_angstrom": [[5.037, 5.042, -13.142], [5.035, 2.524, -12.336], [2.518, 3.932, -11.772], [2.515, 1.097, -11.789], [5.038, 5.041, -10.841], [3.737, 3.778, -10.16], [1.3, 1.265, -10.157], [3.733, 1.262, -10.162], [1.303, 3.781, -10.154], [1.706, 1.254, -8.833], [3.325, 3.774, -8.841], [1.708, 3.775, -8.831], [3.329, 1.257, -8.837], [1.344, 2.517, -8.021], [3.686, 2.521, -8.025], [3.689, 5.028, -8.027], [1.337, 5.031, -8.022], [5.03, 2.524, -7.205], [5.028, 0.0, -7.215], [2.518, 2.514, -7.037], [2.515, -0.002, -7.048], [5.034, 1.254, -6.282], [5.04, 3.789, -6.276], [2.519, 3.776, -6.182], [2.513, 1.253, -6.18], [1.242, 1.259, -5.338], [1.252, 3.775, -5.336], [3.791, 3.773, -5.342], [3.784, 1.26, -5.337], [1.249, 2.516, -4.446], [3.792, -0.003, -4.45], [1.244, 5.036, -4.447], [3.788, 2.519, -4.447], [2.518, 2.518, -3.561], [2.518, 0.0, -3.561], [0.0, 2.518, -3.561], [0.0, 0.0, -3.561], [2.518, 3.777, -2.67], [2.518, 1.259, -2.67], [0.0, 3.777, -2.67], [0.0, 1.259, -2.67], [3.777, 1.259, -1.78], [3.777, 3.777, -1.78], [1.259, 1.259, -1.78], [1.259, 3.777, -1.78], [3.777, 2.518, -0.89], [3.777, 5.036, -0.89], [1.259, 2.518, -0.89], [1.259, 5.036, -0.89], [0.0, 0.0, 0.0], [0.0, 2.518, 0.0], [2.518, 0.0, 0.0], [2.518, 2.518, 0.0], [0.0, 1.259, 0.89], [0.0, 3.777, 0.89], [2.518, 1.259, 0.89], [2.518, 3.777, 0.89], [1.259, 3.777, 1.78], [1.259, 1.259, 1.78], [3.777, 3.777, 1.78], [3.777, 1.259, 1.78], [1.259, 0.0, 2.67], [1.259, 2.518, 2.67], [3.777, 0.0, 2.67], [3.777, 2.518, 2.67], [2.518, 2.518, 3.561], [2.518, 0.0, 3.561], [5.036, 2.518, 3.561], [5.036, 0.0, 3.561], [-0.007, 1.259, 4.446], [5.034, 3.779, 4.445], [2.513, 1.26, 4.45], [2.512, 3.774, 4.451], [1.246, 1.261, 5.337], [3.777, 1.252, 5.338], [1.248, 3.779, 5.34], [3.781, 3.772, 5.335], [1.246, 5.039, 6.23], [1.242, 2.52, 6.226], [3.778, -0.005, 6.232], [3.776, 2.512, 6.222], [2.512, 2.512, 7.08], [2.512, 5.032, 7.095], [-0.004, 5.036, 7.136], [5.024, 2.516, 7.144], [2.515, 3.751, 7.963], [2.516, 1.281, 7.97], [5.031, 1.231, 8.051], [5.037, 3.802, 8.054], [1.293, 1.242, 8.91], [3.729, 3.786, 8.903], [1.305, 3.77, 8.907], [3.739, 1.253, 8.907], [1.293, 2.508, 9.74], [3.732, 2.52, 9.736], [3.337, 5.04, 9.751], [1.69, 5.021, 9.748], [0.013, 2.544, 10.56], [2.525, 2.506, 10.594], [3.716, 5.029, 11.071], [1.314, -0.003, 11.069], [0.002, 4.044, 12.1], [2.512, 0.021, 12.706], [2.512, 2.941, 13.278], [5.03, 1.611, 13.338], [0.001, 4.15, 14.376], [1.287, 1.966, 15.741], [3.753, 1.969, 15.745], [2.519, 4.481, 15.594], [0.0, 4.246, 16.876], [5.038, 1.736, 18.087], [2.519, 0.534, 18.181], [2.519, 2.99, 18.042], [0.005, 4.257, 19.321], [1.326, 1.64, 20.412], [3.721, 1.641, 20.413], [2.524, 4.16, 20.617]]}, "structure_relaxed_in_r2scan": {"lattice_angstrom": [[5.035, 0.0, 0.0], [0.0, 5.035, 0.0], [0.001, -0.871, 35.234]], "species": ["V", "Sn", "V", "V", "V", "O", "O", "O", "O", "C", "C", "C", "C", "C", "C", "C", "C", "C", "C", "C", "C", "C", "C", "C", "C", "C", "C", "C", "C", "C", "C", "C", "C", "C", "C", "C", "C", "C", "C", "C", "C", "C", "C", "C", "C", "C", "C", "C", "C", "C", "C", "C", "C", "C", "C", "C", "C", "C", "C", "C", "C", "C", "C", "C", "C", "C", "C", "C", "C", "C", "C", "C", "C", "C", "C", "C", "C", "C", "C", "C", "C", "C", "C", "C", "C", "C", "C", "C", "C", "C", "C", "C", "C", "C", "C", "C", "C", "O", "O", "O", "O", "V", "V", "V", "Sn", "V", "V", "V", "Sn", "V", "Sn", "V", "V", "V", "V", "V", "Sn"], "cartesian_positions_angstrom": [[5.038, 5.055, -13.202], [5.038, 2.53, -12.404], [2.521, 3.945, -11.762], [2.52, 1.052, -11.79], [5.039, 5.034, -10.886], [3.739, 3.782, -10.152], [1.306, 1.246, -10.158], [3.737, 1.248, -10.161], [1.304, 3.783, -10.151], [1.706, 1.251, -8.838], [3.33, 3.78, -8.836], [1.713, 3.778, -8.835], [3.323, 1.251, -8.845], [1.338, 2.516, -8.026], [3.696, 2.513, -8.031], [3.693, 5.037, -8.016], [1.34, 5.031, -8.013], [5.032, 2.516, -7.217], [5.033, 0.0, -7.208], [2.519, 2.517, -7.039], [2.518, 0.0, -7.031], [5.04, 1.259, -6.285], [5.036, 3.775, -6.287], [2.518, 3.776, -6.182], [2.518, 1.26, -6.182], [1.248, 1.258, -5.338], [1.245, 3.774, -5.341], [3.79, 3.772, -5.34], [3.792, 1.258, -5.343], [1.246, 2.518, -4.45], [3.79, -0.002, -4.452], [1.246, 5.033, -4.451], [3.79, 2.514, -4.451], [2.518, 2.518, -3.561], [2.518, 0.0, -3.561], [0.0, 2.518, -3.561], [0.0, 0.0, -3.561], [2.518, 3.777, -2.67], [2.518, 1.259, -2.67], [0.0, 3.777, -2.67], [0.0, 1.259, -2.67], [3.777, 1.259, -1.78], [3.777, 3.777, -1.78], [1.259, 1.259, -1.78], [1.259, 3.777, -1.78], [3.777, 2.518, -0.89], [3.777, 5.036, -0.89], [1.259, 2.518, -0.89], [1.259, 5.036, -0.89], [0.0, 0.0, 0.0], [0.0, 2.518, 0.0], [2.518, 0.0, 0.0], [2.518, 2.518, 0.0], [0.0, 1.259, 0.89], [0.0, 3.777, 0.89], [2.518, 1.259, 0.89], [2.518, 3.777, 0.89], [1.259, 3.777, 1.78], [1.259, 1.259, 1.78], [3.777, 3.777, 1.78], [3.777, 1.259, 1.78], [1.259, 0.0, 2.67], [1.259, 2.518, 2.67], [3.777, 0.0, 2.67], [3.777, 2.518, 2.67], [2.518, 2.518, 3.561], [2.518, 0.0, 3.561], [5.036, 2.518, 3.561], [5.036, 0.0, 3.561], [0.003, 1.257, 4.449], [5.033, 3.778, 4.448], [2.523, 1.259, 4.452], [2.518, 3.776, 4.453], [1.257, 1.257, 5.339], [3.786, 1.258, 5.342], [1.251, 3.775, 5.339], [3.782, 3.778, 5.344], [1.25, 5.034, 6.23], [1.249, 2.515, 6.227], [3.782, 0.001, 6.235], [3.783, 2.517, 6.23], [2.514, 2.506, 7.085], [2.514, 5.03, 7.103], [0.0, 5.031, 7.145], [5.034, 2.516, 7.149], [2.522, 3.743, 7.96], [2.517, 1.275, 7.971], [5.034, 1.234, 8.053], [5.036, 3.794, 8.052], [1.296, 1.24, 8.911], [3.735, 3.781, 8.904], [1.305, 3.78, 8.901], [3.737, 1.245, 8.914], [1.287, 2.514, 9.732], [3.748, 2.516, 9.736], [3.344, 5.025, 9.769], [1.687, 5.023, 9.771], [-0.0, 2.544, 10.557], [2.515, 2.509, 10.586], [3.726, 5.028, 11.066], [1.306, -0.007, 11.068], [-0.002, 4.076, 12.224], [2.517, 0.045, 12.708], [2.516, 2.996, 13.412], [5.034, 1.656, 13.447], [0.002, 4.19, 14.553], [1.311, 1.994, 15.858], [3.727, 1.995, 15.861], [2.519, 4.515, 15.73], [0.0, 4.232, 16.983], [5.04, 1.722, 18.197], [2.522, 0.524, 18.375], [2.522, 2.952, 18.113], [0.003, 4.225, 19.458], [1.307, 1.525, 20.542], [3.736, 1.525, 20.542], [2.521, 4.046, 20.77]]}}], "run_times": ["structure search with the learned potential PET-MAD (117 atoms): 947 s on 16 vCPUs (AMD EPYC).", "r²SCAN relaxation in our DFT code (117 atoms): 345 s on 16 vCPUs (Intel Xeon).", "r²SCAN single point in our DFT code (117 atoms): 446 s on 16 vCPUs (Intel Xeon)."]}